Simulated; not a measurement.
{"formula": "Ta6MnAl6", "space_group": "R-3m", "property": "electric field gradients and quadrupole couplings", "method": {"name": "r²SCAN", "program": "dft", "known_error": "In our tests on 74 crystals, none a known magnet or with a U, 83 quadrupole couplings lay typically 10% from the measured ones, but small ones can be far off, and in four salts with nearly degenerate d orbitals Fe's Mössbauer splittings were mostly 1.6 to 3 times too large."}, "notes": ["The gradients are for atoms at rest. Vzz is the tensor's principal value of largest size. A coupling is the size of eQVzz/h, for the isotope's tabulated quadrupole moment Q (Stone, IAEA, INDC(NDS)-0833, 2021). A site's number counts its element's sites in the structure's order.", "Spin–orbit coupling is left out, which can move the gradients at and beside Ta. In our tests it moved some heavy elements' by next to nothing, and Bi's in Bi₂Se₃ by over half.", "The gradients are those of the magnetic state, whose order, uneven filling of the orbitals or slight distortion can give a site a gradient or an asymmetry that the structure's symmetry forbids. Where it makes a site's atoms differ, the largest is given. An NQR line leaves out the hyperfine field of that order, which would split it.", "The remaining notes are on the crystal's structure and ground state.", "r²SCAN can give a metal moments that are too large, or that the real one lacks, and can choose the wrong order."], "caution": "Some of these results are doubtful; see the notes after them.", "structure": {"cell": {"a": 5.113, "c": 27.407}, "sites": [["Ta", "6c", 0, 0, 0.1674], ["Ta", "6c", 0, 0, 0.3517], ["Ta", "6c", 0, 0, 0.4546], ["Mn", "3a", 0, 0, 0], ["Al", "18h", 0.1659, 0.8341, 0.7423]], "relaxed_in": "r²SCAN", "starting_structure": "a calculated one, made by putting other elements into a structure from the Materials Project or the Crystallography Open Database and relaxing it with the learned potential PET-OMat"}, "values": {"sites": {"Ta1": {"Vzz_1e21_V_per_m2": 17.2, "asymmetry": 0.06, "isotope": "181Ta", "quadrupole_coupling_size_MHz": 1319, "highest_NQR_line_MHz": 283}, "Ta2": {"Vzz_1e21_V_per_m2": -1.62, "asymmetry": 0.11, "isotope": "181Ta", "quadrupole_coupling_size_MHz": 124, "highest_NQR_line_MHz": 26.6}, "Ta3": {"Vzz_1e21_V_per_m2": 14.9, "asymmetry": 0.04, "isotope": "181Ta", "quadrupole_coupling_size_MHz": 1146, "highest_NQR_line_MHz": 245}, "Mn": {"Vzz_1e21_V_per_m2": 0.64, "asymmetry": 0.25, "isotope": "55Mn", "quadrupole_coupling_size_MHz": 5.08, "highest_NQR_line_MHz": 1.51}, "Al": {"Vzz_1e21_V_per_m2": -1.07, "asymmetry": 0.71, "isotope": "27Al", "quadrupole_coupling_size_MHz": 3.78, "highest_NQR_line_MHz": 1.05}}}, "ground_state": {"method": "r²SCAN", "program": "dft", "energy_above_hull_meV_per_atom": 8, "magnetic_order": "antiferromagnetic"}, "notes_on_the_results": {"notes": ["By Löwdin's projections, Al's p orbital along the axis of Vzz holds 0.94 electrons, and the two across it 0.78 each on average. These counts move charge from anions to cations, so they compare only between sites with like neighbours, and to about 0.03 electron. In our tests an imbalance of under 0.2 electron followed the gradient poorly.", "At Ta1, Ta2, Ta3 and Mn, a coarser mesh of k-points may change the gradient by up to a quarter, or by 0.04 × 10²¹ V/m² where it is small.", "The remaining notes are on the crystal's structure and ground state.", "A non-collinear magnetic order, of which none was calculated, is likely to be lower.", "In its magnetic order, a distortion shifts atoms by up to 0.01 Å, which is averaged out in the structure that is given."]}, "run_times": {"this_property": ["r²SCAN single point with electric field gradients, 2 runs (26 atoms, spin-polarised): 41 s (128 k-points) and 98 s (240 k-points) on 16 vCPUs (AMD EPYC).", "r²SCAN single point (26 atoms, 240 k-points, spin-polarised): 93 s on 16 vCPUs (AMD EPYC).", "Together these used 62 vCPU-minutes."]}}